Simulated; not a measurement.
{"film": "amorphous In–Ga–Zn oxide (In:Ga:Zn = 1:1:2)", "defect": "an oxygen vacancy", "method": "Plane-wave PAW DFT in VASP 6.6.1, with the potentials In_d, Ga_d_GW, Zn, O and H, at 450 eV, in a periodic amorphous cell of about 72 metal atoms, made self-consistent at the one k-point (¼, ¼, ¼). Each run begins with a rough one in PBEsol, which in a charged cell gives a BRMIX warning, as it starts from neutral atoms. Every run is a single point at a structure that r²SCAN relaxed in our DFT code, in a cell that a learned potential had quenched. A defect's structure is a minimum from a search about one site. It needn't be the lowest there, nor its charge the stable one. The cell has one defect for about 100 O, and a uniform background cancels any charge. Its O are matched to the perfect film's by the least movement, which also names any vacant site, and a distance from the defect is from the nearest of that site and its H. r²SCAN and LAK are meta-GGAs, and HSE06 is a screened hybrid. A quadrupole coupling, as NMR sees it, is C_Q = eQV_zz/h, where V_zz is the largest principal value in size of the electric field gradient at the nucleus, with the atoms at rest and no spin. η is that tensor's asymmetry, from 0 to 1, and near 1 the sign of C_Q means little. Q is 2.85783 for ²H, −25.58 for ¹⁷O, 772 for ¹¹⁵In, 107 for ⁷¹Ga and 122 for ⁶⁷Zn, in mb (Pyykkö, Mol. Phys. 116, 1328, 2018), the last good to 8%. The cores are frozen, so their polarisation is left out. The atoms described are any H, any hydroxyl's O, the nearest metal to any H on metal and, where electrons are trapped, the nearby metal or pair of metals whose spheres gain most s electrons in r²SCAN. Beside an H, those must also match the metals that hold the electrons in our DFT code. If that leaves no O or no metal, the most changed one is added, which is that within 4 Å whose 1s level the defect moves most, up or down. In, Ga and Zn count as bonded to O within 2.65, 2.35 and 2.5 Å, and to H within 2.45, 2.2 and 2.25, and H to O within 1.3.", "film's_making": "The film is modelled by 8 cubic, periodic and stoichiometric cells of 162 atoms, with no surface and no hydrogen of their own. A learned potential cooled each from a melt, at 30 K/ps from 1,900 to 700 K, at no pressure. Most compositions were cooled more slowly, but those like this one then tend to crystallise. r²SCAN relaxed the cells to zero pressure, though a cube keeps a shear stress of about 1 GPa, and aged them: it put a vacancy (neutral, and +2) or a proton at each O, or a hydride beside each metal atom, relaxed, undid that and relaxed again, and kept any form that was over 0.04 eV lower with no O–O or metal–metal bond. A wider search can still find lower ones. A sputtered or ALD film isn't made so, and its structure may differ.", "known_errors": "Against PySCF's r²SCAN with all electrons in 11 small molecules, the gradients at In, Ga and Zn were on average 10 to 12% too small with the usual potentials, and 2 to 4% with semicore ones, which free the next s and p shells. With either they were about 4% too small at O, and 3% too large at H. In four cells of amorphous InGaZnO₄, semicore potentials raised In's by 10%, Ga's by 9% and Zn's by 4%. No value here is corrected for that. In five defects' cells with the usual potentials, a cutoff of 600 eV or four k-points moved an element's in r²SCAN by under 1% on average. No larger cell was tried, and no second code has repeated a film.", "lab_check": "Against seven measured couplings of Zn, Ga and O in crystalline oxides and hydroxides, r²SCAN's median miss was 20%, which misses our bar of 15%, LAK's 20% and HSE06's 18%. r²SCAN's were 20 to 26% too small at three Ga, 43% at the one Zn, and up to 17% too large at three O. With semicore potentials, which we tried afterwards, its median miss was 18%. We found none at In or H, or in a film.", "series": "Quadrupole couplings: oxygen vacancies in amorphous In–Ga–Zn oxide (In:Ga:Zn = 1:1:2)", "cell": {"name": "cell 4, site 85", "atoms_with_no_defect": "In18 Ga18 Zn36 O90", "side_Å": 12.73, "film's_density_g/cm³": 5.67}, "charge": "0", "metals_about_the_vacant_site_in_the_perfect_film": "GaZn2", "atoms_within_4_Å_of_the_defect_or_described_below,_by_their_numbers_in_this_cell,_xyz_in_Å": "the vacant site: 0.00 0.00 0.00; Ga 20: -0.49 -0.91 1.13; Zn 39: -0.27 -0.71 -1.42; Zn 67: 1.92 0.45 0.08; O 154: -0.72 0.11 2.67; O 121: 1.49 -1.32 -2.12; O 86: 0.71 -2.34 1.59; O 136: -2.35 -1.48 1.34; O 109: 1.93 2.03 1.33; O 74: -0.25 0.47 -3.08; O 146: -1.89 -1.76 -1.96; O 132: 2.43 1.73 -1.37; O 141: 3.39 -0.77 0.08; Zn 54: 0.47 3.36 0.82; Zn 70: -2.50 -2.53 -0.27; O 96: -1.26 3.45 0.03; Ga 19: 1.49 -0.25 -3.69", "nuclei": [{"nucleus": "¹⁷O of atom 109", "is": "the most changed O within 4 Å", "neighbours_(and_how_many_O_each_metal_has)": "Zn at 1.97 Å (4 O), Zn at 2.01 Å (3 O), Zn at 2.03 Å (4 O), In at 2.17 Å (6 O)", "from_the_defect_Å": 3.1, "in_the_perfect_film": "Zn at 1.94 Å (4 O), Zn at 2.02 Å (4 O), Zn at 2.05 Å (4 O), In at 2.14 Å (6 O)", "moved_from_there_Å": 0.08, "in_the_perfect_film_in_r²SCAN": {"C_Q_MHz": -1.46, "η": 0.6}, "C_Q_MHz": {"r²SCAN": 1.69, "LAK": 1.65, "HSE06": 1.64}, "η": {"r²SCAN": 0.87, "LAK": 0.82, "HSE06": 0.88}}, {"nucleus": "⁷¹Ga of atom 20", "is": "a metal with a share of the trapped electrons", "neighbours": "O at 1.86, 1.92 and 1.96 Å; nearest metal Zn at 2.57 Å", "from_the_defect_Å": 1.54, "in_the_perfect_film": "O at 1.82, 1.82, 1.87 and 1.88 Å; nearest metal Zn at 3.02 Å", "moved_from_there_Å": 0.29, "s_electrons_gained_in_r²SCAN": 0.09, "in_the_perfect_film_in_r²SCAN": {"C_Q_MHz": -14.5, "η": 0.73}, "C_Q_MHz": {"r²SCAN": -20.7, "LAK": -21.5, "HSE06": -21.7}, "η": {"r²SCAN": 0.49, "LAK": 0.48, "HSE06": 0.49}}], "other_atoms_within_4_Å": {"columns": "the atom (and its neighbours), its distance from the defect in Å, C_Q in MHz in the perfect film in r²SCAN, the same here in r²SCAN, LAK and HSE06, and η here in r²SCAN", "rows": ["Zn 39 (3 O, was 4 O) 1.61 22.5 18.0 18.6 18.9 0.16", "Zn 67 (3 O, was 4 O) 1.98 18.5 -18.8 -19.0 -19.4 0.70", "O 154 (Ga2Zn) 2.77 5.90 6.02 5.66 6.20 0.10", "O 121 (InGaZn2) 2.91 1.90 1.93 1.86 2.00 0.34", "O 86 (InGa2) 2.92 6.09 6.06 5.70 6.32 0.42", "O 136 (InGaZn2) 3.09 -2.92 -2.91 -2.75 -3.03 0.53", "O 74 (InGaZn2) 3.13 3.59 4.08 3.86 4.27 0.87", "O 146 (GaZn2) 3.25 4.86 4.51 4.17 4.72 0.94", "O 132 (In2Zn2) 3.28 -1.85 2.13 2.10 -2.20 0.99", "O 141 (GaZn2) 3.47 4.91 5.01 4.70 5.17 0.58", "Zn 54 (4 O) 3.49 -24.6 23.3 23.6 23.9 0.95", "Zn 70 (4 O) 3.57 -14.9 -15.4 -15.6 -15.8 0.59", "O 96 (InZn2) 3.68 2.82 2.55 2.28 2.70 0.62", "Ga 19 (5 O) 3.99 -23.6 -21.2 -21.3 -22.0 0.63"]}, "run_times": ["r²SCAN ground state, with core levels and field gradients, in VASP, 2 runs (161 to 162 atoms): 454 to 636 s each on 16 vCPUs (AMD EPYC, Intel Xeon).", "LAK ground state, with core levels and field gradients, in VASP (161 atoms): 720 s on 16 vCPUs (AMD EPYC).", "HSE06 ground state, with core levels and field gradients, in VASP (161 atoms): 2,216 s on 16 vCPUs (AMD EPYC)."]}